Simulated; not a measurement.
{"formula": "Ta5Nb4Fe", "space_group": "P4/mmm", "property": "electric field gradients and quadrupole couplings", "method": {"name": "r²SCAN", "program": "dft", "known_error": "In our tests on 74 crystals, none a known magnet or with a U, 83 quadrupole couplings lay typically 10% from the measured ones, but small ones can be far off, and in four salts with nearly degenerate d orbitals Fe's Mössbauer splittings were mostly 1.6 to 3 times too large."}, "notes": ["Spin–orbit coupling is left out, which can move the gradients at and beside Ta. In our tests it moved some heavy elements' by next to nothing, and Bi's in Bi₂Se₃ by over half.", "The gradients are those of the magnetic state, whose order, uneven filling of the orbitals or slight distortion can give a site a gradient or an asymmetry that the structure's symmetry forbids. An NQR line leaves out the hyperfine field of that order, which would split it.", "The remaining notes are on the crystal's structure and ground state.", "r²SCAN puts the magnetic metals Cr, Fe and Co too low in energy beside many of their compounds, so one that has been made can seem unstable, most of all where that element is among its competing phases.", "r²SCAN can give a metal moments that are too large, or that the real one lacks, and can choose the wrong order."], "caution": "Some of these results are doubtful; see the notes after them.", "structure": {"cell": {"a": 3.256, "c": 16.347}, "sites": [["Ta", "1a", 0, 0, 0], ["Ta", "2g", 0, 0, 0.2067], ["Ta", "2g", 0, 0, 0.4095], ["Nb", "2h", 0.5, 0.5, 0.1026], ["Nb", "2h", 0.5, 0.5, 0.3071], ["Fe", "1d", 0.5, 0.5, 0.5]], "relaxed_in": "r²SCAN", "starting_structure": "a calculated one from the Alexandria database"}, "values": {"sites": null}, "ground_state": {"method": "r²SCAN", "program": "dft", "energy_above_hull_meV_per_atom": 38, "magnetic_order": "antiferromagnetic", "kind_of_order_is_decided_in_this_method": false}, "notes_on_the_results": {"notes": ["The gradients are for atoms at rest. Vzz is the tensor's principal value of largest size, in 10²¹ V/m², and η its asymmetry. C_Q is the size of eQVzz/h, for ⁹³Nb, which has spin 9/2 and Q = −320 mb (Stone, IAEA, INDC(NDS)-0833, 2021). A site's number counts its element's sites in the structure's order. None is given as a value, since a gradient at Nb didn't settle.", "The gradient at Nb1 didn't settle, since its Vzz of about −0.12 changes by 0.17 on a coarser mesh of k-points.", "At Nb2, Vzz = +2.28 along c (towards a neighbouring Fe) and η = 0, so ⁹³Nb has C_Q = 17.6 MHz and its highest NQR line at 2.94 MHz. A coarser mesh of k-points changes it by 8%.", "By Löwdin's projections, Nb2's d orbitals hold 4.46 electrons, and dxy + dx²−y² − (dxz + dyz)/2 − dz² is 0.00, with z along the axis of Vzz. These counts move charge from anions to cations, so they compare only between sites with like neighbours, and to about 0.03 electron. A positive imbalance makes Vzz more positive, but uneven p orbitals, which aren't counted, often outweigh it.", "Vzz at other sites: Ta1 +3.02, Ta2 +3.23, Ta3 +4.34, Fe −4.15.", "At another element's site that isn't called unsure, a coarser mesh of k-points may change the gradient by up to a quarter, or by 0.04 × 10²¹ V/m² where it is small.", "The remaining notes are on the crystal's structure and ground state.", "The magnetic order is undecided, since the lowest states are too close to rank with confidence."]}, "run_times": {"this_property": ["r²SCAN single point with electric field gradients, 2 runs (20 atoms, spin-polarised): 42 s (242 k-points) and 85 s (578 k-points) on 16 vCPUs (AMD EPYC).", "r²SCAN single point (20 atoms, 484 k-points, spin-polarised): 61 s on 16 vCPUs (AMD EPYC).", "Together these used 50 vCPU-minutes."]}}